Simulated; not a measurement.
{"formula": "KTi2H2F11", "space_group": "P-1", "property": "surface energy and band edges", "of": {"face": "(1 0 0)", "termination": "2 F, with F at 0.94 Å beneath it as cut"}, "method": {"name": "r²SCAN on a slab, with HSE06 for the band edges that are marked so", "program": "dft", "known_error": "In our tests on ten faces, ionisation energies were on average 0.4 eV off in HSE06 and 0.8 in r²SCAN, and up to 1.1 and 1.7 too low (MgO), and seven faces' affinities 0.3 and 0.4 eV off on average, and up to 0.9 and 1.2; the surface energy is untested."}, "notes": ["The cut isn't flat, but goes round some atoms.", "The cut breaks 7.5 K–F (2.68 to 3.03 Å) bonds per nm², for the two new faces together.", "The slab is bare and stoichiometric. A learned potential (PET-OMat) chose its cut and starting positions, from which r²SCAN relaxed it, with its middle held. A reconstruction may have been missed.", "The remaining notes are on the crystal's structure and ground state.", "The gap of a halide in r²SCAN is typically 25 to 35% too narrow, by our tests."], "caution": "Some of these results are doubtful; see the notes after them.", "structure": {"cell": {"a": 10.143, "b": 10.292, "c": 10.597, "alpha": 79.69, "beta": 65.08, "gamma": 61.03}, "sites": [["K", "2i", 0.1777, 0.086, 0.453], ["K", "2i", 0.2615, 0.1598, 0.793], ["Ti", "2i", 0.1945, 0.5932, 0.8903], ["Ti", "2i", 0.1979, 0.8519, 0.1215], ["Ti", "2i", 0.3485, 0.2508, 0.1156], ["Ti", "2i", 0.3581, 0.5034, 0.3431], ["H", "2i", 0.138, 0.3984, 0.5597], ["H", "2i", 0.126, 0.8171, 0.6441], ["H", "2i", 0.4302, 0.8507, 0.6018], ["H", "2i", 0.4416, 0.7366, 0.3833], ["F", "2i", -0.0095, 0.8955, 0.2321], ["F", "2i", 0.017, 0.3461, 0.0076], ["F", "2i", 0.1018, 0.8627, 0.5649], ["F", "2i", 0.1415, 0.306, 0.5963], ["F", "2i", 0.1489, 0.2844, 0.2394], ["F", "2i", 0.1584, 0.5351, 0.4763], ["F", "2i", 0.1638, 0.9837, 0.991], ["F", "2i", 0.1705, 0.7471, 0.7723], ["F", "2i", 0.1999, 0.7065, 0.0192], ["F", "2i", 0.2223, 0.9563, 0.2193], ["F", "2i", 0.2266, 0.4657, 0.7745], ["F", "2i", 0.2556, 0.4298, 0.0142], ["F", "2i", 0.2623, 0.6793, 0.2487], ["F", "2i", 0.3345, 0.4027, 0.2228], ["F", "2i", 0.3663, 0.1397, 0.9939], ["F", "2i", 0.3622, 0.9548, 0.6086], ["F", "2i", 0.3965, 0.6056, 0.4343], ["F", "2i", 0.4344, 0.5312, 0.8083], ["F", "2i", 0.4371, 0.7554, 0.0093], ["F", "2i", 0.4486, 0.109, 0.2164], ["F", "2i", 0.4604, 0.3233, 0.4109], ["F", "2i", 0.4599, 0.821, 0.3512]], "relaxed_in": "r²SCAN", "starting_structure": "a calculated one from the Materials Project", "slab": {"atoms": 192, "thickness_A": 24.5, "surface_cell": {"a": 10.29, "b": 10.6, "gamma": 79.7}}}, "values": {"surface_energy_J_per_m2": 0.093, "ionisation_energy_eV": 10.32, "electron_affinity_eV": 5.13, "ionisation_energy_hse06_eV": 11.5, "electron_affinity_hse06_eV": 4.67, "gap_at_face_eV": 5.18, "tensile_surface_stress_averaged_over_directions_N_per_m": 0.0, "outer_atoms_move_out_from_slab_middle_A": {"F": 0.04}}, "ground_state": {"method": "r²SCAN", "program": "dft", "energy_above_hull_meV_per_atom": 0, "magnetic_order": "none"}, "notes_on_the_results": {"notes": ["The face is weakly bound and r²SCAN lacks long-range dispersion forces, so its surface energy may be too low."]}, "run_times": {"this_property": ["The learned potential PET-OMat, first guess at the structure, which DFT may not use (64 atoms): 24 s on 4 vCPUs (AMD EPYC).", "The learned potential PET-OMat, screening and relaxations of candidate slabs, 4 runs: from 5.1 min (at most 128 atoms, 1 face) to 20 min (at most 200 atoms, 6 faces) on 16 vCPUs (AMD EPYC), summing to 49 min.", "r²SCAN relaxation in a fixed cell, 6 runs (4 k-points, cell with vacuum): from 1.9 min (192 atoms, 5 steps) to 6.5 min (192 atoms, 13 steps) on 16 vCPUs (Intel Xeon), summing to 19 min.", "r²SCAN single point, 12 runs: from 16 s (64 atoms, 12 k-points) to 1.9 min (192 atoms, 4 k-points, cell with vacuum) on 16 vCPUs (Intel Xeon), summing to 13 min.", "r²SCAN single point with band energies, 4 runs: from 11 s (64 atoms, 8 k-points, bands at 1 k-point) to 5.8 min (192 atoms, 4 k-points, bands at 14 k-points, cell with vacuum) on 16 vCPUs (Intel Xeon), summing to 12 min.", "HSE06 single point (64 atoms, 8 k-points): 43 s on 32 vCPUs (Intel Xeon).", "HSE06 single point, 3 runs (128 atoms, 4 k-points, cell with vacuum): 4.8 to 6.4 min each on 16 vCPUs (Intel Xeon), summing to 17 min.", "Together these used 30 vCPU-hours.", "These runs were for 3 cuts of its faces together."]}}